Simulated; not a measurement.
{"formula": "Tl2PuBrCl4", "space_group": "R-3m", "property": "electric field gradients and quadrupole couplings", "method": {"name": "r²SCAN+rVV10", "program": "dft", "known_error": "In our tests on 74 crystals, none a known magnet or with a U, 83 quadrupole couplings lay typically 10% from the measured ones, but small ones can be far off, and in four salts with nearly degenerate d orbitals Fe's Mössbauer splittings were mostly 1.6 to 3 times too large."}, "notes": ["The gradients are for atoms at rest. Vzz is the tensor's principal value of largest size. A coupling is the size of eQVzz/h, for the isotope's tabulated quadrupole moment Q (Stone, IAEA, INDC(NDS)-0833, 2021). A site's number counts its element's sites in the structure's order.", "Spin–orbit coupling is left out, which can move the gradients at and beside Tl and Pu. In our tests it moved some heavy elements' by next to nothing, and Bi's in Bi₂Se₃ by over half.", "We haven't compared a gradient at Tl with measurement, so the known error doesn't cover it.", "The gradients are those of the magnetic state, whose order, uneven filling of the orbitals or slight distortion can give a site a gradient or an asymmetry that the structure's symmetry forbids. Where it makes a site's atoms differ, the largest is given. An NQR line leaves out the hyperfine field of that order, which would split it.", "The remaining notes are on the crystal's structure and ground state.", "A partly filled 5f shell has several states in r²SCAN, and a calculation can end in one that is up to 0.1 eV per atom above the lowest, with another gap and another ranking of the magnetic orders.", "r²SCAN+rVV10 can choose the wrong magnetic order, or give one to a crystal that really has none."], "caution": "The crystal's structure or ground state is in some doubt; see the notes after the results.", "values": {"sites": {"Tl": {"Vzz_1e21_V_per_m2": 5.12, "asymmetry": 0.0}, "Pu": {"Vzz_1e21_V_per_m2": null}, "Br": {"Vzz_1e21_V_per_m2": -3.56, "asymmetry": 0.0, "isotope": "79Br", "quadrupole_coupling_size_MHz": 26.6, "highest_NQR_line_MHz": 13.3}, "Cl1": {"Vzz_1e21_V_per_m2": 3.99, "asymmetry": 0.0, "Vzz_axis": "along c (towards a neighbouring Pu)", "isotope": "35Cl", "quadrupole_coupling_size_MHz": 7.89, "highest_NQR_line_MHz": 3.94}, "Cl2": {"Vzz_1e21_V_per_m2": -4.23, "asymmetry": 0.0, "Vzz_axis": "along c", "isotope": "35Cl", "quadrupole_coupling_size_MHz": 8.36, "highest_NQR_line_MHz": 4.18}}}, "structure": {"cell": {"a": 4.891, "c": 35.386}, "sites": [["Tl", "6c", 0, 0, 0.2161], ["Pu", "3a", 0, 0, 0], ["Br", "3b", 0, 0, 0.5], ["Cl", "6c", 0, 0, 0.0765], ["Cl", "6c", 0, 0, 0.3532]], "relaxed_in": "r²SCAN+rVV10", "starting_structure": "a calculated one from the Alexandria database"}, "ground_state": {"method": "r²SCAN+rVV10", "program": "dft", "energy_above_hull_meV_per_atom": 59, "magnetic_order": "antiferromagnetic", "kind_of_order_is_decided_in_this_method": false}, "notes_on_the_results": {"notes": ["In 10²¹ V/m², Vzz comes out as −33.1 (asymmetry 0.00) at Pu. That isn't given as a value, since the f shell may be partly filled, and this calculation can't be relied on for which of its orbitals are filled.", "By Löwdin's projections, Cl1's p orbital along the axis of Vzz holds 1.75 electrons, and the two across it 1.82 each on average; Cl2's p orbital along the axis of Vzz holds 1.84 electrons, and the two across it 1.76 each on average. These counts move charge from anions to cations, so they compare only between sites with like neighbours, and to about 0.03 electron. In our tests an imbalance of under 0.2 electron followed the gradient poorly.", "The remaining notes are on the crystal's structure and ground state.", "The crystal's relaxation began in space group C2/m with 8 atoms in the primitive cell, and ended within 0.03 Å of the higher symmetry of space group R-3m.", "The crystal's strongest bonds, judged by their lengths, formed layers before its relaxation, and now form a three-dimensional network.", "The ground state's moments on plutonium are the spins alone, without the orbital moments that spin–orbit coupling brings. The real moments on plutonium, and their order, may be quite different, or they may vanish.", "r²SCAN puts the filled 5f levels of plutonium too high and the empty ones too low, so the real gap may be much wider than r²SCAN's, as it was by 1.5 to 2 eV in our tests of three dioxides. The ground state leaves out spin–orbit coupling, which may narrow or close its gap."]}, "run_times": {"this_property": ["r²SCAN+rVV10 single point with electric field gradients (16 atoms, 96 k-points, spin-polarised): 6.5 min on 16 vCPUs (Intel Xeon).", "r²SCAN+rVV10 single point (16 atoms, 96 k-points, spin-polarised): 7.0 min on 16 vCPUs (Intel Xeon).", "Together these used 3.6 vCPU-hours."]}}